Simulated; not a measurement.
{"formula": "Yb2GeSe4", "space_group": "P2_1/m", "property": "electric field gradients and quadrupole couplings", "method": {"name": "r²SCAN+rVV10", "program": "dft", "known_error": "In our tests on 74 crystals, none a known magnet or with a U, 83 quadrupole couplings lay typically 10% from the measured ones, but small ones can be far off, and in four salts with nearly degenerate d orbitals Fe's Mössbauer splittings were mostly 1.6 to 3 times too large."}, "notes": ["The gradients are for atoms at rest. Vzz is the tensor's principal value of largest size. A coupling is the size of eQVzz/h, for the isotope's tabulated quadrupole moment Q (Stone, IAEA, INDC(NDS)-0833, 2021). A site's number counts its element's sites in the structure's order.", "Spin–orbit coupling is left out, which can move the gradients at and beside Yb. In our tests it moved some heavy elements' by next to nothing, and Bi's in Bi₂Se₃ by over half.", "The gradients are those of the magnetic state, whose order, uneven filling of the orbitals or slight distortion can give a site a gradient or an asymmetry that the structure's symmetry forbids. Where it makes a site's atoms differ, the largest is given. An NQR line leaves out the hyperfine field of that order, which would split it.", "The remaining notes are on the crystal's structure and ground state.", "A real form can lie above another if it is made at high pressure or temperature. DFT can also misrank two forms, as r²SCAN puts rutile above anatase, and hcp Co above bcc.", "r²SCAN binds trivalent Yb too weakly, by about 0.6 eV for each Yb atom beyond its usual error, and divalent YbCl₂ by 0.4, in our tests against measurement."], "caution": "Some of these results are doubtful; see the notes after them.", "structure": {"cell": {"a": 6.727, "b": 6.869, "c": 7.846, "beta": 106.76}, "sites": [["Yb", "2e", 0.2403, 0.25, 0.0635], ["Yb", "2e", 0.2203, 0.25, 0.5512], ["Ge", "2e", 0.7483, 0.25, 0.1854], ["Se", "2e", 0.5725, 0.25, 0.4076], ["Se", "2e", 0.5642, 0.25, 0.8768], ["Se", "4f", -0.0028, 0.5062, 0.246]], "relaxed_in": "r²SCAN+rVV10", "starting_structure": "a calculated one from the Materials Project"}, "values": {"sites": {"Yb1": {"Vzz_1e21_V_per_m2": null}, "Yb2": {"Vzz_1e21_V_per_m2": null}, "Ge": {"Vzz_1e21_V_per_m2": -1.91, "asymmetry": 0.26, "Vzz_axis": "at 55° to its shortest bond (to Se)", "isotope": "73Ge", "quadrupole_coupling_size_MHz": 9.03, "highest_NQR_line_MHz": 1.5}, "Se1": {"Vzz_1e21_V_per_m2": 31.3, "asymmetry": 0.12}, "Se2": {"Vzz_1e21_V_per_m2": 30.3, "asymmetry": 0.02}, "Se3": {"Vzz_1e21_V_per_m2": 27.6, "asymmetry": 0.04}}}, "ground_state": {"method": "r²SCAN+rVV10", "program": "dft", "energy_above_hull_meV_per_atom": 135, "magnetic_order": "ferromagnetic", "kind_of_order_is_decided_in_this_method": false}, "notes_on_the_results": {"notes": ["In 10²¹ V/m², Vzz comes out as +9.5 (asymmetry 0.90) at Yb1 and −9.11 (asymmetry 0.02) at Yb2. That isn't given as a value, since the f shell may be partly filled, and this calculation can't be relied on for which of its orbitals are filled.", "By Löwdin's projections, Ge's p orbital along the axis of Vzz holds 0.78 electrons, and the two across it 0.74 each on average. These counts move charge from anions to cations, so they compare only between sites with like neighbours, and to about 0.03 electron. In our tests an imbalance of under 0.2 electron followed the gradient poorly.", "At Se1, Se2 and Se3, a coarser mesh of k-points may change the gradient by up to a quarter, or by 0.04 × 10²¹ V/m² where it is small.", "Where the asymmetry is near 1, Vzz's sign and axis say little.", "The remaining notes are on the crystal's structure and ground state.", "Another structure of this formula, one built by analogy with a form of Sr₂GeSe₄, in space group Ama2, lies 45 meV per atom below the crystal.", "The magnetic order is undecided, since no order with opposed spins was tried. DFT often gives a metal weak moments that the real one lacks, so this one's may not be real.", "r²SCAN puts ytterbium's filled 4f states too high, which often closes a gap, and then makes its magnetic order unreliable. In that functional the crystal's electrons nearly fill whole bands, so the real one may well be a semiconductor.", "Its moment on Yb probably comes from its 4f states lying too high, since divalent Yb has none."]}, "run_times": {"this_property": ["r²SCAN+rVV10 single point with electric field gradients, 2 runs (14 atoms, spin-polarised): 4.6 min (280 k-points) and 6.3 min (540 k-points) on 16 vCPUs (AMD EPYC).", "r²SCAN+rVV10 single point (14 atoms, 280 k-points, spin-polarised): 5.0 min on 16 vCPUs (AMD EPYC).", "Together these used 4.2 vCPU-hours."]}}